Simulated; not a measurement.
{"material": "amorphous Y₀.₉Zn₀.₁O₁.₄₅ on GaN", "family": "amorphous insulators on GaN and silicon carbide", "design": {"channel": "GaN", "host": "Y", "guest": "Zn", "share": 0.1, "nitrogen": 0}, "what": "one cell of amorphous Y₀.₉Zn₀.₁O₁.₄₅", "formula": "Y36Zn4O58", "method": "Quenched from the melt with the learned potential PET-MAD, which also gave the vibrations, and relaxed with its cell in r²SCAN (our DFT code). The gap with vibrations is from one snapshot, so its difference from the gap at rest is noisy. A gap is at Γ. It passes over one filled level for every 20 anions, and up to as many empty ones that are spread over fewer than ten atoms. The optical permittivity is from r²SCAN in VASP.", "check_against_measurements": {"summary": "Barriers for holes were compared with 18 photoemission values from three groups, mostly of simple oxides on GaN. A change of insulator within one group's values was 0.63 eV off, against 1.03 eV for predicting no change, but among the metal oxides alone it was hardly better than predicting no change. Barriers for electrons failed the same check (1.6 eV off, no better than no change), and oxynitrides, the interface's own dipole and the other properties are unchecked.", "properties": {"barrier for holes": {"bar": "missed, with an error in a change of 0.63 eV, where 0.5 was allowed and predicting no change gives 1.03", "least_change_taken_as_resolved": "0.65 eV"}}, "failed": {"barrier for electrons": "an error in a change of 1.63 eV, against a bar of 0.50 and 1.60 for predicting no change"}}, "known_limit": "Against 12 measured cases on GaN and SiC, ten of this method's conduction edges were within about 0.8 eV, as often high as low. MgO's was about 3 eV too low, and that of an oxide of Al and Ti 1.5 eV too high. So a change in the barrier for electrons between insulators was no better than predicting none.", "caveats": ["By our own rule, a cell is partly crystallised if its cations' strongest Bragg peak is over half a perfect crystal's. Glassy ones have 0.15 to 0.4 of it, and some lie between.", "The hybrid's gaps of these glasses can miss those of real films by about 2 eV either way. Silica's is 9.9 eV against a measured 8.9 (Afanas'ev and Stesmans, 2000), and MgO's barriers on GaN are 2.3 eV for holes and 0.1 for electrons, against a measured 1.2 and 2.8 (Supardan and colleagues, 2019)."], "quench_ps": 13.8, "partly_crystallised": true, "density_g_cm3": 4.922, "optical_permittivity_zz": 3.803, "gap_ev": {"r2scan": 3.584, "hse06": 4.671, "dielectric_dependent_pbe0": 5.527, "dielectric_dependent_pbe0_with_vibrations": 5.241}, "cations": {"Y": {"anions_around": 6.222, "median_bond_angstrom": 2.29}, "Zn": {"anions_around": 3.75, "median_bond_angstrom": 1.992}}, "largest_force_left_ev_angstrom": 0.061, "structure_from_learned_potential": {"lattice_angstrom": [[11.51, 0.0, 0.0], [0.0, 11.51, 0.0], [0.0, 0.0, 11.51]], "sites_fractional": [["Y", 0.1376, 0.5399, 0.9702], ["O", 0.0439, 0.6931, 0.03], ["O", 0.9943, 0.4767, 0.8601], ["Y", 0.423, 0.4676, 0.971], ["Y", 0.5867, 0.9845, 0.3949], ["Y", 0.0864, 0.1908, 0.5811], ["Y", 0.8223, 0.1675, 0.2795], ["Y", 0.6, 0.2423, 0.0103], ["O", 0.6357, 0.9588, 0.5905], ["O", 0.9308, 0.1949, 0.944], ["O", 0.4314, 0.9126, 0.4926], ["Y", 0.0146, 0.7854, 0.8436], ["O", 0.5201, 0.3727, 0.1452], ["Zn", 0.7341, 0.8655, 0.9008], ["O", 0.6906, 0.0739, 0.1776], ["Y", 0.6934, 0.43, 0.221], ["Y", 0.0329, 0.8588, 0.1149], ["O", 0.0321, 0.7633, 0.2964], ["Y", 0.5229, 0.8058, 0.6291], ["Y", 0.4191, 0.233, 0.2563], ["O", 0.8837, 0.9074, 0.9445], ["O", 0.2732, 0.4857, 0.1073], ["Zn", 0.0909, 0.9206, 0.5803], ["O", 0.7042, 0.173, 0.6576], ["Y", 0.3156, 0.2542, 0.798], ["Y", 0.1102, 0.4533, 0.7177], ["O", 0.0219, 0.3694, 0.5734], ["O", 0.5881, 0.576, 0.3058], ["Y", 0.2907, 0.9506, 0.8182], ["Y", 0.6438, 0.2819, 0.5214], ["Y", 0.3017, 0.8839, 0.3539], ["O", 0.8001, 0.7897, 0.4847], ["Zn", 0.2456, 0.7008, 0.6687], ["O", 0.1241, 0.2624, 0.7597], ["Y", 0.8368, 0.9846, 0.585], ["Y", 0.8508, 0.8698, 0.3266], ["O", 0.1817, 0.0363, 0.6776], ["Y", 0.8786, 0.3874, 0.9798], ["O", 0.9389, 0.0216, 0.1946], ["O", 0.2429, 0.123, 0.9148], ["Y", 0.5988, 0.0528, 0.7566], ["O", 0.4596, 0.144, 0.0895], ["O", 0.2341, 0.1985, 0.2057], ["O", 0.9644, 0.8794, 0.6908], ["O", 0.769, 0.0431, 0.4088], ["Y", 0.6703, 0.6976, 0.1579], ["Y", 0.9467, 0.6034, 0.1915], ["O", 0.281, 0.2644, 0.5908], ["O", 0.7471, 0.3134, 0.3653], ["O", 0.2295, 0.0555, 0.4293], ["O", 0.4298, 0.9885, 0.2568], ["O", 0.337, 0.3975, 0.3366], ["Y", 0.4053, 0.5611, 0.2369], ["O", 0.7433, 0.3592, 0.8402], ["Y", 0.8282, 0.0691, 0.0331], ["Y", 0.144, 0.6577, 0.4168], ["O", 0.371, 0.7888, 0.7491], ["O", 0.4801, 0.636, 0.0789], ["O", 0.3969, 0.917, 0.9819], ["O", 0.2674, 0.4381, 0.8538], ["O", 0.848, 0.7702, 0.1656], ["O", 0.4837, 0.3124, 0.8829], ["O", 0.6093, 0.8544, 0.7962], ["O", 0.5188, 0.5752, 0.8482], ["O", 0.3029, 0.6917, 0.3253], ["Y", 0.1526, 0.3767, 0.2267], ["O", 0.7514, 0.4542, 0.5602], ["Y", 0.3521, 0.4212, 0.5238], ["Y", 0.3618, 0.0918, 0.5498], ["O", 0.062, 0.5049, 0.3375], ["Y", 0.4857, 0.7493, 0.918], ["O", 0.6313, 0.8176, 0.0226], ["Y", 0.9136, 0.4092, 0.4304], ["O", 0.228, 0.5528, 0.5757], ["O", 0.0276, 0.4435, 0.1003], ["O", 0.1944, 0.8006, 0.5326], ["Y", 0.2911, 0.0505, 0.0811], ["O", 0.8243, 0.546, 0.3283], ["O", 0.7701, 0.2808, 0.1124], ["Y", 0.5534, 0.9681, 0.1122], ["O", 0.5022, 0.1746, 0.4281], ["O", 0.1819, 0.9464, 0.1997], ["O", 0.9965, 0.0167, 0.4692], ["O", 0.645, 0.8447, 0.2793], ["Zn", 0.8261, 0.2457, 0.7529], ["O", 0.9326, 0.1341, 0.6881], ["O", 0.5111, 0.3798, 0.6126], ["Y", 0.0952, 0.0855, 0.3055], ["O", 0.1399, 0.6543, 0.7912], ["O", 0.663, 0.0716, 0.9355], ["Y", 0.6233, 0.4814, 0.7246], ["O", 0.5825, 0.6349, 0.6021], ["O", 0.417, 0.0813, 0.735], ["Y", 0.0573, 0.1027, 0.8393], ["O", 0.0013, 0.255, 0.3297], ["O", 0.7814, 0.5356, 0.0911], ["Y", 0.7073, 0.623, 0.4626], ["O", 0.1231, 0.9197, 0.9228]]}, "structure_after_r2scan": {"lattice_angstrom": [[11.576, -0.094, 0.206], [-0.094, 11.154, 0.273], [0.206, 0.273, 11.481]], "sites_fractional": [["Y", 0.1527, 0.5535, 0.9794], ["O", 0.0421, 0.6948, 0.0448], ["O", 0.0019, 0.5298, 0.858], ["Y", 0.4285, 0.4714, 0.9654], ["Y", 0.5839, 0.9763, 0.3676], ["Y", 0.1089, 0.2076, 0.5787], ["Y", 0.8267, 0.1663, 0.2912], ["Y", 0.6093, 0.2568, 0.9969], ["O", 0.5677, 0.0222, 0.5831], ["O", 0.922, 0.2032, 0.9286], ["O", 0.4338, 0.8905, 0.474], ["Y", 0.011, 0.7671, 0.8532], ["O", 0.5277, 0.3753, 0.1309], ["Zn", 0.7552, 0.8856, 0.8826], ["O", 0.6866, 0.0599, 0.1984], ["Y", 0.6931, 0.4216, 0.2238], ["Y", 0.0281, 0.8695, 0.1125], ["O", 0.0183, 0.7513, 0.3244], ["Y", 0.5435, 0.8041, 0.6032], ["Y", 0.4145, 0.2272, 0.2454], ["O", 0.8961, 0.9244, 0.948], ["O", 0.2785, 0.488, 0.1078], ["Zn", 0.0848, 0.9124, 0.5874], ["O", 0.7211, 0.1535, 0.6864], ["Y", 0.3195, 0.2548, 0.7936], ["Y", 0.1208, 0.4619, 0.7221], ["O", 0.0402, 0.3952, 0.5716], ["O", 0.5819, 0.562, 0.2966], ["Y", 0.2788, 0.9288, 0.8215], ["Y", 0.6411, 0.2155, 0.5212], ["Y", 0.2977, 0.8793, 0.354], ["O", 0.7131, 0.7988, 0.4754], ["Zn", 0.2735, 0.709, 0.6618], ["O", 0.1291, 0.2706, 0.759], ["Y", 0.8377, 0.9981, 0.6083], ["Y", 0.8661, 0.8615, 0.3535], ["O", 0.1694, 0.0259, 0.6849], ["Y", 0.8857, 0.4043, 0.9796], ["O", 0.9379, 0.0251, 0.2052], ["O", 0.2342, 0.1223, 0.9137], ["Y", 0.576, 0.0523, 0.7711], ["O", 0.4581, 0.1521, 0.0684], ["O", 0.227, 0.1981, 0.201], ["O", 0.9467, 0.8628, 0.6996], ["O", 0.7565, 0.0543, 0.4338], ["Y", 0.6716, 0.7019, 0.1487], ["Y", 0.9463, 0.6029, 0.2026], ["O", 0.2955, 0.2687, 0.5906], ["O", 0.745, 0.3095, 0.3788], ["O", 0.2267, 0.0607, 0.4405], ["O", 0.414, 0.0062, 0.2437], ["O", 0.3379, 0.4008, 0.3376], ["Y", 0.4043, 0.5684, 0.2296], ["O", 0.7439, 0.3584, 0.8554], ["Y", 0.8232, 0.0754, 0.046], ["Y", 0.1428, 0.6391, 0.4308], ["O", 0.4017, 0.8009, 0.735], ["O", 0.4815, 0.6387, 0.0613], ["O", 0.406, 0.9153, 0.9682], ["O", 0.2697, 0.4479, 0.8582], ["O", 0.8432, 0.7806, 0.1848], ["O", 0.4957, 0.3219, 0.8623], ["O", 0.6501, 0.8678, 0.7608], ["O", 0.5387, 0.5757, 0.836], ["O", 0.2901, 0.6852, 0.3215], ["Y", 0.1555, 0.3782, 0.2336], ["O", 0.7591, 0.4691, 0.5764], ["Y", 0.3872, 0.4363, 0.522], ["Y", 0.3766, 0.0828, 0.5513], ["O", 0.0535, 0.5012, 0.3363], ["Y", 0.5081, 0.752, 0.899], ["O", 0.6471, 0.8226, 0.0016], ["Y", 0.9043, 0.4097, 0.4502], ["O", 0.247, 0.5535, 0.5882], ["O", 0.0339, 0.4405, 0.099], ["O", 0.191, 0.7968, 0.5302], ["Y", 0.2895, 0.0498, 0.0773], ["O", 0.8147, 0.541, 0.3334], ["O", 0.7794, 0.2746, 0.1161], ["Y", 0.5477, 0.9676, 0.0981], ["O", 0.5, 0.1686, 0.4042], ["O", 0.1757, 0.9417, 0.2041], ["O", 0.9788, 0.9793, 0.4659], ["O", 0.581, 0.8318, 0.244], ["Zn", 0.8343, 0.2333, 0.777], ["O", 0.9473, 0.1391, 0.6785], ["O", 0.5257, 0.3365, 0.6067], ["Y", 0.0961, 0.0797, 0.3145], ["O", 0.1825, 0.7126, 0.812], ["O", 0.6651, 0.0735, 0.944], ["Y", 0.6219, 0.4475, 0.7249], ["O", 0.5263, 0.6005, 0.5708], ["O", 0.3979, 0.082, 0.7428], ["Y", 0.0576, 0.0964, 0.8407], ["O", 0.0017, 0.2459, 0.357], ["O", 0.789, 0.5362, 0.0925], ["Y", 0.6792, 0.602, 0.4566], ["O", 0.1185, 0.9187, 0.9383]]}, "run_times": ["r²SCAN and HSE06 on the channel's crystal in our DFT code (4 atoms): 11 s on 16 vCPUs (Intel Xeon).", "melt, quench and vibrations of the glass with PET-MAD, 6 runs (98 atoms): 1,544 to 2,130 s each on 4 vCPUs (AMD EPYC).", "r²SCAN relaxation of the glass in our DFT code, 6 runs (98 atoms): 142 to 667 s each on 16 vCPUs (Intel Xeon).", "levels of the glass in our DFT code, once with HSE06 and twice with dielectric-dependent PBE0, 6 runs (98 atoms): 354 to 741 s each on 16 vCPUs (Intel Xeon).", "melt and quench of the insulator on the channel with PET-MAD, 10 runs (280 atoms): 936 to 2,673 s each on 16 vCPUs (AMD EPYC, Intel Xeon).", "r²SCAN relaxation of the stack in our DFT code, 10 runs (370 atoms): 285 to 1,100 s each on 16 vCPUs (Intel Xeon)."]}